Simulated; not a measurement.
{"formula": "Ca3Cu6Ga2", "space_group": "Im-3m", "property": "orbital make-up of the electronic states", "method": {"name": "r²SCAN, with Löwdin's projections of the states", "program": "our DFT code", "known_error": "In our tests on 61 crystals, our DFT code and VASP agreed within 0.05 eV on a centre and 1 point on a share nine times in ten, but another choice of orbitals often changes a share by 10 to 60% of itself, and typically moves a centre by 0.1 eV, or by 0.3 for an early metal's d and 0.7 for a metal's p."}, "notes": ["Our DFT code projects the states on free atoms' orbitals, made orthogonal by Löwdin's method, and our own script averages over energy, so counts and shares are approximate.", "A shell's centre is the mean energy of the middle 80% of its filled states, over all its element's atoms, and its marks are the means around their 10% and 90% points. Its count includes its share of the bonds, so a formally empty shell has one too.", "Energies are from the Fermi level, and states are counted down to −12 eV, or −17 for Ga 4s and Ga 4p. A shell may have gaps between its marks, so its centre is a mean and needn't be a level. Weight in a distant band can pull a mark far out, and the centre too.", "Densities of states are of both spins, and are converged to about 5%, except beside narrow peaks and in dips. Those at the Fermi level are averaged over about 0.1 eV, so beside a steep edge they take in its tail.", "The rest of the states lies in shells that aren't named, such as most elements' outer s, or in no orbital, as between the atoms. Most metals' empty p shells aren't projected on, so their neighbours' counts and shares take in part of that weight.", "The empty d shell of Ca is projected on for the shares, and not for the counts.", "The d shell of Ca is wide enough to take in part of the neighbours' states, so its weight at the Fermi level can be too high."], "values": {"filled_shells": {"Cu 3d": {"electrons_per_atom": 9.8, "centre_eV": -3.19, "lower_mark_eV": -4.0, "upper_mark_eV": -2.4}, "Ga 4s": {"electrons_per_atom": 1.5, "centre_eV": -6.69, "lower_mark_eV": -8.5, "upper_mark_eV": -1.8}, "Ga 4p": {"electrons_per_atom": 3.2, "centre_eV": -2.61, "lower_mark_eV": -5.4, "upper_mark_eV": -0.3}}, "states_at_the_fermi_level_per_eV_per_atom": 0.57, "mean_states_per_eV_per_atom_in_ranges_from_the_fermi_level": {"−1.5 to 0 eV": 0.42, "−0.3 to 0 eV": 0.51, "0 to 0.3 eV": 0.52, "0 to 1.5 eV": 0.39}, "shares_at_the_fermi_level_percent": {"Ga 4p": 37, "Ca 3d": 28, "Cu 3d": 13, "Ga 4s": 1, "the rest": 21}, "states_at_the_fermi_level_per_eV_per_atom_of_its_element": {"Ca 3d": 0.59, "Cu 3d": 0.14, "Ga 4s": 0.033, "Ga 4p": 1.16}}, "structure": {"cell": {"a": 9.163}, "sites": [["Ca", "12e", 0.2894, 0, 0], ["Cu", "24h", 0, 0.3289, 0.3289], ["Ga", "8c", 0.25, 0.25, 0.25]], "relaxed_in": "r²SCAN", "starting_structure": "a calculated one from the Alexandria database"}, "ground_state": {"method": "r²SCAN", "program": "our DFT code", "energy_above_hull_meV_per_atom": 54, "magnetic_order": "none"}, "notes_on_the_results": {"notes": ["Within 1.5 eV of the Fermi level the density of states, per eV and atom and averaged over about 0.1 eV, is highest (0.66) at +0.45 eV. It stays above half of that from −0.93 to +0.72 eV. Within 1.5 eV of the Fermi level it is lowest (0.12) at +1.05 eV."]}, "run_times": {"this_property": ["Our DFT code, r²SCAN single point with density of states, 2 runs (22 atoms, 6×6×6 k-mesh, 10×10×10 k-mesh for the density of states): 35 to 54 s each on 16 vCPUs (Intel Xeon).", "Of these, the runs added for the analysis of the shells (methods run: r²SCAN) used 14 vCPU-minutes.", "Of these, the runs added for the analysis of the Fermi level (methods run: r²SCAN) used 9.3 vCPU-minutes.", "A calculation may also rest on runs that weren't added for it."]}}